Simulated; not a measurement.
{"material": "amorphous Zr₀.₆Al₀.₄O₁.₈ on GaN", "family": "amorphous insulators on GaN and silicon carbide", "design": {"channel": "GaN", "host": "Zr", "guest": "Al", "share": 0.4, "nitrogen": 0}, "what": "one periodic stack of amorphous Zr₀.₆Al₀.₄O₁.₈ and GaN(0001), with two interfaces", "formula": "Al16Ga120Zr24H18N120O81", "method": "Quenched from the melt with the learned potential PET-MAD, and partly relaxed in r²SCAN with the channel's inner planes held. The barriers use this stack's line-up, HSE06 edges for the channel, and dielectric-dependent PBE0 edges for the vibrating glass. The channel is two mirrored halves, whose backs are capped with hydrogen and face each other across a gap.", "check_against_measurements": {"summary": "Barriers for holes were compared with 18 photoemission values from three groups, mostly of simple oxides on GaN. A change of insulator within one group's values was 0.63 eV off, against 1.03 eV for predicting no change, but among the metal oxides alone it was hardly better than predicting no change. Barriers for electrons failed the same check (1.6 eV off, no better than no change), and oxynitrides, the interface's own dipole and the other properties are unchecked.", "properties": {"barrier for holes": {"bar": "missed, with an error in a change of 0.63 eV, where 0.5 was allowed and predicting no change gives 1.03", "least_change_taken_as_resolved": "0.65 eV"}}, "failed": {"barrier for electrons": "an error in a change of 1.63 eV, against a bar of 0.50 and 1.60 for predicting no change"}}, "known_limit": "Against 12 measured cases on GaN and SiC, ten of this method's conduction edges were within about 0.8 eV, as often high as low. MgO's was about 3 eV too low, and that of an oxide of Al and Ti 1.5 eV too high. So a change in the barrier for electrons between insulators was no better than predicting none.", "caveats": ["By our own rule, a cell is partly crystallised if its cations' strongest Bragg peak is over half a perfect crystal's. Glassy ones have 0.15 to 0.4 of it, and some lie between.", "The hybrid's gaps of these glasses can miss those of real films by about 2 eV either way. Silica's is 9.9 eV against a measured 8.9 (Afanas'ev and Stesmans, 2000), and MgO's barriers on GaN are 2.3 eV for holes and 0.1 for electrons, against a measured 1.2 and 2.8 (Supardan and colleagues, 2019)."], "against_photoemission": "This very pair wasn't compared. In the check's ZrO₂ on GaN, the insulator's conduction edge over the channel's valence edge is 0.32 eV below one group's measured value, and the barrier for holes is 0.75 eV above one group's measured value. This design may miss by another amount.", "quench_ps": 13.8, "partly_crystallised": false, "strongest_bragg_peak_of_the_cations": 0.272, "barriers_ev": {"electrons": 1.849, "holes": 1.077}, "r2scan_gap_at_one_k_point_ev": 2.034, "largest_force_left_ev_angstrom": 0.043, "structure_from_learned_potential": {"lattice_angstrom": [[9.567, 5.524, 0.0], [-9.567, 5.524, 0.0], [0.0, 0.0, 46.198]], "sites_fractional": [["Ga", 0.0051, 0.5034, 0.6076], ["Ga", 0.168, 0.8387, 0.6063], ["Ga", 0.0006, 0.0036, 0.6076], ["Ga", 0.1768, 0.3383, 0.6067], ["Ga", 0.3424, 0.6735, 0.6069], ["Ga", 0.3396, 0.1681, 0.6069], ["Ga", 0.5051, 0.503, 0.6083], ["Ga", 0.6704, 0.8367, 0.6056], ["Ga", 0.5086, 0.006, 0.6069], ["Ga", 0.6701, 0.3397, 0.6087], ["Ga", 0.8345, 0.6699, 0.6089], ["Ga", 0.8391, 0.1732, 0.6079], ["N", 0.1724, 0.6705, 0.5939], ["N", 0.3388, 0.0022, 0.5934], ["N", 0.1708, 0.167, 0.5936], ["N", 0.3406, 0.5065, 0.5937], ["N", 0.5046, 0.8385, 0.5926], ["N", 0.5042, 0.3365, 0.5931], ["N", 0.6686, 0.6683, 0.5931], ["N", 0.8357, 0.0061, 0.593], ["N", 0.6737, 0.1752, 0.5937], ["N", 0.8383, 0.5051, 0.5943], ["N", 0.9992, 0.8362, 0.5937], ["N", 0.0087, 0.3387, 0.5936], ["Ga", 0.1673, 0.6667, 0.5514], ["Ga", 0.3343, 0.0004, 0.5511], ["Ga", 0.1671, 0.1662, 0.5513], ["Ga", 0.3347, 0.501, 0.5513], ["Ga", 0.5005, 0.834, 0.5508], ["Ga", 0.5009, 0.3339, 0.5513], ["Ga", 0.6667, 0.6662, 0.5513], ["Ga", 0.8338, 0.0012, 0.5511], ["Ga", 0.668, 0.1684, 0.5515], ["Ga", 0.8337, 0.5007, 0.5518], ["Ga", 0.999, 0.8333, 0.5514], ["Ga", 0.0011, 0.3341, 0.5514], ["N", 0.0, 0.5, 0.5373], ["N", 0.1667, 0.8333, 0.5373], ["N", 0.0, 0.0, 0.5373], ["N", 0.1667, 0.3333, 0.5373], ["N", 0.3333, 0.6667, 0.5373], ["N", 0.3333, 0.1667, 0.5373], ["N", 0.5, 0.5, 0.5373], ["N", 0.6667, 0.8333, 0.5373], ["N", 0.5, 0.0, 0.5373], ["N", 0.6667, 0.3333, 0.5373], ["N", 0.8333, 0.6667, 0.5373], ["N", 0.8333, 0.1667, 0.5373], ["Ga", 0.0, 0.5, 0.4949], ["Ga", 0.1667, 0.8333, 0.4949], ["Ga", 0.0, 0.0, 0.4949], ["Ga", 0.1667, 0.3333, 0.4949], ["Ga", 0.3333, 0.6667, 0.4949], ["Ga", 0.3333, 0.1667, 0.4949], ["Ga", 0.5, 0.5, 0.4949], ["Ga", 0.6667, 0.8333, 0.4949], ["Ga", 0.5, 0.0, 0.4949], ["Ga", 0.6667, 0.3333, 0.4949], ["Ga", 0.8333, 0.6667, 0.4949], ["Ga", 0.8333, 0.1667, 0.4949], ["N", 0.1667, 0.6667, 0.481], ["N", 0.3333, 1.0, 0.481], ["N", 0.1667, 0.1667, 0.481], ["N", 0.3333, 0.5, 0.481], ["N", 0.5, 0.8333, 0.481], ["N", 0.5, 0.3333, 0.481], ["N", 0.6667, 0.6667, 0.481], ["N", 0.8333, 1.0, 0.481], ["N", 0.6667, 0.1667, 0.481], ["N", 0.8333, 0.5, 0.481], ["N", 0.0, 0.8333, 0.481], ["N", 1.0, 0.3333, 0.481], ["Ga", 0.1667, 0.6667, 0.4387], ["Ga", 0.3333, 1.0, 0.4387], ["Ga", 0.1667, 0.1667, 0.4387], ["Ga", 0.3333, 0.5, 0.4387], ["Ga", 0.5, 0.8333, 0.4387], ["Ga", 0.5, 0.3333, 0.4387], ["Ga", 0.6667, 0.6667, 0.4387], ["Ga", 0.8333, 1.0, 0.4387], ["Ga", 0.6667, 0.1667, 0.4387], ["Ga", 0.8333, 0.5, 0.4387], ["Ga", 0.0, 0.8333, 0.4387], ["Ga", 1.0, 0.3333, 0.4387], ["N", 0.0, 0.5, 0.4248], ["N", 0.1667, 0.8333, 0.4248], ["N", 0.0, 0.0, 0.4248], ["N", 0.1667, 0.3333, 0.4248], ["N", 0.3333, 0.6667, 0.4248], ["N", 0.3333, 0.1667, 0.4248], ["N", 0.5, 0.5, 0.4248], ["N", 0.6667, 0.8333, 0.4248], ["N", 0.5, 0.0, 0.4248], ["N", 0.6667, 0.3333, 0.4248], ["N", 0.8333, 0.6667, 0.4248], ["N", 0.8333, 0.1667, 0.4248], ["Ga", 0.0, 0.5, 0.3825], ["Ga", 0.1667, 0.8333, 0.3825], ["Ga", 0.0, 0.0, 0.3825], ["Ga", 0.1667, 0.3333, 0.3825], ["Ga", 0.3333, 0.6667, 0.3825], ["Ga", 0.3333, 0.1667, 0.3825], ["Ga", 0.5, 0.5, 0.3825], ["Ga", 0.6667, 0.8333, 0.3825], ["Ga", 0.5, 0.0, 0.3825], ["Ga", 0.6667, 0.3333, 0.3825], ["Ga", 0.8333, 0.6667, 0.3825], ["Ga", 0.8333, 0.1667, 0.3825], ["N", 0.1667, 0.6667, 0.3686], ["N", 0.3333, 1.0, 0.3686], ["N", 0.1667, 0.1667, 0.3686], ["N", 0.3333, 0.5, 0.3686], ["N", 0.5, 0.8333, 0.3686], ["N", 0.5, 0.3333, 0.3686], ["N", 0.6667, 0.6667, 0.3686], ["N", 0.8333, 1.0, 0.3686], ["N", 0.6667, 0.1667, 0.3686], ["N", 0.8333, 0.5, 0.3686], ["N", 0.0, 0.8333, 0.3686], ["N", 1.0, 0.3333, 0.3686], ["H", 0.3333, 1.0, 0.3465], ["H", 0.1667, 0.1667, 0.3465], ["H", 0.3333, 0.5, 0.3465], ["H", 0.5, 0.8333, 0.3465], ["H", 0.6667, 0.6667, 0.3465], ["H", 0.6667, 0.1667, 0.3465], ["H", 0.8333, 0.5, 0.3465], ["H", 0.0, 0.8333, 0.3465], ["H", 1.0, 0.3333, 0.3465], ["Ga", 0.9959, 0.4969, 0.0001], ["Ga", 0.1691, 0.8326, 0.0029], ["Ga", 0.0045, 0.9946, 0.0002], ["Ga", 0.1665, 0.3298, 0.0019], ["Ga", 0.334, 0.6648, 0.0005], ["Ga", 0.3338, 0.1673, 0.001], ["Ga", 0.5017, 0.501, 0.9998], ["Ga", 0.6633, 0.8336, 0.9955], ["Ga", 0.503, 0.0021, 0.0016], ["Ga", 0.6688, 0.3373, 0.0007], ["Ga", 0.8367, 0.6688, 0.0031], ["Ga", 0.8367, 0.1659, 0.0003], ["N", 0.1651, 0.661, 0.0139], ["N", 0.3359, 0.0029, 0.0145], ["N", 0.1672, 0.1646, 0.0149], ["N", 0.3337, 0.4981, 0.0137], ["N", 0.5009, 0.8324, 0.014], ["N", 0.5009, 0.3342, 0.0141], ["N", 0.6666, 0.6701, 0.0126], ["N", 0.8339, 0.9955, 0.0119], ["N", 0.6712, 0.1704, 0.0136], ["N", 0.8338, 0.4993, 0.0151], ["N", 0.0046, 0.834, 0.0165], ["N", 0.0007, 0.3331, 0.0144], ["Ga", 0.1663, 0.6652, 0.0563], ["Ga", 0.334, 0.001, 0.0567], ["Ga", 0.1666, 0.1659, 0.0567], ["Ga", 0.3336, 0.4999, 0.0562], ["Ga", 0.5009, 0.833, 0.056], ["Ga", 0.5002, 0.3336, 0.0563], ["Ga", 0.6663, 0.6681, 0.0556], ["Ga", 0.8329, 0.9983, 0.0552], ["Ga", 0.6676, 0.1676, 0.0562], ["Ga", 0.8336, 0.4995, 0.0568], ["Ga", 0.0009, 0.8341, 0.0575], ["Ga", 0.9999, 0.3334, 0.0564], ["N", 0.0, 0.5, 0.0701], ["N", 0.1667, 0.8333, 0.0701], ["N", 0.0, 0.0, 0.0701], ["N", 0.1667, 0.3333, 0.0701], ["N", 0.3333, 0.6667, 0.0701], ["N", 0.3333, 0.1667, 0.0701], ["N", 0.5, 0.5, 0.0701], ["N", 0.6667, 0.8333, 0.0701], ["N", 0.5, 0.0, 0.0701], ["N", 0.6667, 0.3333, 0.0701], ["N", 0.8333, 0.6667, 0.0701], ["N", 0.8333, 0.1667, 0.0701], ["Ga", 0.0, 0.5, 0.1124], ["Ga", 0.1667, 0.8333, 0.1124], ["Ga", 0.0, 0.0, 0.1124], ["Ga", 0.1667, 0.3333, 0.1124], ["Ga", 0.3333, 0.6667, 0.1124], ["Ga", 0.3333, 0.1667, 0.1124], ["Ga", 0.5, 0.5, 0.1124], ["Ga", 0.6667, 0.8333, 0.1124], ["Ga", 0.5, 0.0, 0.1124], ["Ga", 0.6667, 0.3333, 0.1124], ["Ga", 0.8333, 0.6667, 0.1124], ["Ga", 0.8333, 0.1667, 0.1124], ["N", 0.1667, 0.6667, 0.1263], ["N", 0.3333, 1.0, 0.1263], ["N", 0.1667, 0.1667, 0.1263], ["N", 0.3333, 0.5, 0.1263], ["N", 0.5, 0.8333, 0.1263], ["N", 0.5, 0.3333, 0.1263], ["N", 0.6667, 0.6667, 0.1263], ["N", 0.8333, 1.0, 0.1263], ["N", 0.6667, 0.1667, 0.1263], ["N", 0.8333, 0.5, 0.1263], ["N", 0.0, 0.8333, 0.1263], ["N", 1.0, 0.3333, 0.1263], ["Ga", 0.1667, 0.6667, 0.1687], ["Ga", 0.3333, 1.0, 0.1687], ["Ga", 0.1667, 0.1667, 0.1687], ["Ga", 0.3333, 0.5, 0.1687], ["Ga", 0.5, 0.8333, 0.1687], ["Ga", 0.5, 0.3333, 0.1687], ["Ga", 0.6667, 0.6667, 0.1687], ["Ga", 0.8333, 1.0, 0.1687], ["Ga", 0.6667, 0.1667, 0.1687], ["Ga", 0.8333, 0.5, 0.1687], ["Ga", 0.0, 0.8333, 0.1687], ["Ga", 1.0, 0.3333, 0.1687], ["N", 0.0, 0.5, 0.1825], ["N", 0.1667, 0.8333, 0.1825], ["N", 0.0, 0.0, 0.1825], ["N", 0.1667, 0.3333, 0.1825], ["N", 0.3333, 0.6667, 0.1825], ["N", 0.3333, 0.1667, 0.1825], ["N", 0.5, 0.5, 0.1825], ["N", 0.6667, 0.8333, 0.1825], ["N", 0.5, 0.0, 0.1825], ["N", 0.6667, 0.3333, 0.1825], ["N", 0.8333, 0.6667, 0.1825], ["N", 0.8333, 0.1667, 0.1825], ["Ga", 0.0, 0.5, 0.2249], ["Ga", 0.1667, 0.8333, 0.2249], ["Ga", 0.0, 0.0, 0.2249], ["Ga", 0.1667, 0.3333, 0.2249], ["Ga", 0.3333, 0.6667, 0.2249], ["Ga", 0.3333, 0.1667, 0.2249], ["Ga", 0.5, 0.5, 0.2249], ["Ga", 0.6667, 0.8333, 0.2249], ["Ga", 0.5, 0.0, 0.2249], ["Ga", 0.6667, 0.3333, 0.2249], ["Ga", 0.8333, 0.6667, 0.2249], ["Ga", 0.8333, 0.1667, 0.2249], ["N", 0.1667, 0.6667, 0.2387], ["N", 0.3333, 1.0, 0.2387], ["N", 0.1667, 0.1667, 0.2387], ["N", 0.3333, 0.5, 0.2387], ["N", 0.5, 0.8333, 0.2387], ["N", 0.5, 0.3333, 0.2387], ["N", 0.6667, 0.6667, 0.2387], ["N", 0.8333, 1.0, 0.2387], ["N", 0.6667, 0.1667, 0.2387], ["N", 0.8333, 0.5, 0.2387], ["N", 0.0, 0.8333, 0.2387], ["N", 1.0, 0.3333, 0.2387], ["H", 0.3333, 1.0, 0.2608], ["H", 0.1667, 0.1667, 0.2608], ["H", 0.3333, 0.5, 0.2608], ["H", 0.5, 0.8333, 0.2608], ["H", 0.6667, 0.6667, 0.2608], ["H", 0.6667, 0.1667, 0.2608], ["H", 0.8333, 0.5, 0.2608], ["H", 0.0, 0.8333, 0.2608], ["H", 1.0, 0.3333, 0.2608], ["O", 0.0963, 0.9274, 0.7933], ["O", 0.5205, 0.9962, 0.7513], ["Zr", 0.4738, 0.4371, 0.8776], ["O", 0.6226, 0.2913, 0.7541], ["O", 0.9574, 0.6558, 0.8576], ["Zr", 0.6487, 0.156, 0.7774], ["Zr", 0.7701, 0.4993, 0.7693], ["O", 0.0508, 0.3604, 0.9098], ["O", 0.4064, 0.7756, 0.8343], ["O", 0.4291, 0.7415, 0.713], ["Zr", 0.3772, 0.8693, 0.8757], ["O", 0.9507, 0.0459, 0.7013], ["O", 0.299, 0.5074, 0.7912], ["O", 0.1228, 0.1465, 0.9101], ["Zr", 0.0333, 0.2065, 0.6718], ["Zr", 0.3586, 0.8421, 0.9391], ["Al", 0.9618, 0.6715, 0.7115], ["Al", 0.6647, 0.5092, 0.67], ["O", 0.8517, 0.1713, 0.9599], ["O", 0.2093, 0.331, 0.6463], ["O", 0.3573, 0.699, 0.6481], ["O", 0.683, 0.4769, 0.8727], ["O", 0.2603, 0.8858, 0.8392], ["O", 0.4844, 0.2949, 0.8432], ["O", 0.6738, 0.1946, 0.6947], ["O", 0.6352, 0.5205, 0.7433], ["Al", 0.0936, 0.7826, 0.7719], ["O", 0.9733, 0.8295, 0.6996], ["Zr", 0.8181, 0.6766, 0.8831], ["O", 0.6805, 0.7977, 0.7538], ["O", 0.149, 0.2242, 0.8], ["O", 0.2464, 0.1913, 0.7523], ["Zr", 0.8236, 0.8439, 0.6732], ["O", 0.4723, 0.0586, 0.8076], ["Zr", 0.8447, 0.3518, 0.6764], ["O", 0.9722, 0.0073, 0.6471], ["O", 0.8105, 0.0112, 0.9029], ["O", 0.522, 0.9738, 0.9089], ["O", 0.6642, 0.8366, 0.6454], ["O", 0.0242, 0.1598, 0.8635], ["O", 0.3775, 0.1045, 0.7155], ["Al", 0.3581, 0.8697, 0.8087], ["O", 0.7194, 0.5283, 0.8084], ["Zr", 0.0253, 0.7942, 0.9375], ["Al", 0.3563, 0.3192, 0.6644], ["Al", 0.8187, 0.437, 0.9372], ["O", 0.4998, 0.5455, 0.8383], ["O", 0.3855, 0.7201, 0.9037], ["O", 0.6407, 0.8404, 0.9548], ["O", 0.9166, 0.8728, 0.8575], ["Zr", 0.4639, 0.6216, 0.9285], ["O", 0.6641, 0.3742, 0.9608], ["O", 0.9881, 0.0069, 0.7519], ["Zr", 0.313, 0.5581, 0.8302], ["Zr", 0.5495, 0.6487, 0.7274], ["O", 0.8004, 0.6678, 0.6483], ["O", 0.3782, 0.9136, 0.6864], ["O", 0.6779, 0.3559, 0.6492], ["Al", 0.1662, 0.1592, 0.9465], ["O", 0.1347, 0.2928, 0.9623], ["O", 0.1284, 0.6866, 0.7061], ["O", 0.346, 0.6691, 0.9602], ["O", 0.114, 0.507, 0.8372], ["Al", 0.2977, 0.365, 0.7739], ["Zr", 0.3458, 0.8817, 0.7305], ["Al", 0.9576, 0.0106, 0.8875], ["Zr", 0.9309, 0.4883, 0.8286], ["O", 0.1722, 0.9009, 0.7409], ["O", 0.8749, 0.2128, 0.6471], ["O", 0.9465, 0.6547, 0.7498], ["O", 0.5088, 0.0028, 0.9622], ["O", 0.1551, 0.8312, 0.6457], ["O", 0.5001, 0.3107, 0.9084], ["O", 0.477, 0.0796, 0.8661], ["Zr", 0.6458, 0.2739, 0.8796], ["O", 0.3651, 0.1771, 0.6469], ["O", 0.6566, 0.6478, 0.6924], ["O", 0.7929, 0.1111, 0.7667], ["O", 0.886, 0.5958, 0.9164], ["O", 0.3369, 0.4384, 0.9088], ["O", 0.2187, 0.2132, 0.6913], ["Zr", 0.0563, 0.8428, 0.8342], ["O", 0.3804, 0.4522, 0.7392], ["O", 0.7493, 0.2812, 0.9161], ["O", 0.5084, 0.3516, 0.6912], ["O", 0.4425, 0.3535, 0.7867], ["Al", 0.5428, 0.4367, 0.817], ["O", 0.8861, 0.6879, 0.9658], ["Zr", 0.5249, 0.854, 0.6731], ["O", 0.7949, 0.3239, 0.852], ["Al", 0.1434, 0.3013, 0.8905], ["O", 0.8268, 0.519, 0.694], ["O", 0.2603, 0.3658, 0.8575], ["O", 0.962, 0.4516, 0.9599], ["Al", 0.4997, 0.3418, 0.9453], ["O", 0.5015, 0.4758, 0.6479], ["Al", 0.0049, 0.324, 0.9449], ["Zr", 0.4922, 0.1398, 0.6766], ["O", 0.2308, 0.8457, 0.9061], ["O", 0.498, 0.4947, 0.9592], ["O", 0.3386, 0.2043, 0.9603], ["Al", 0.3865, 0.1073, 0.8369], ["O", 0.695, 0.9011, 0.6991], ["O", 0.9388, 0.8596, 0.9092], ["O", 0.1953, 0.828, 0.9633], ["O", 0.0187, 0.5161, 0.6482], ["Al", 0.1551, 0.2028, 0.8378], ["Zr", 0.1297, 0.0348, 0.7166], ["Zr", 0.804, 0.9857, 0.7382], ["O", 0.541, 0.0201, 0.6465], ["Al", 0.1177, 0.0811, 0.7781], ["O", 0.2127, 0.0811, 0.8409], ["Zr", 0.1816, 0.6948, 0.6654], ["Zr", 0.4637, 0.3143, 0.7353], ["O", 0.2655, 0.796, 0.7769], ["Zr", 0.6994, 0.0297, 0.9314], ["O", 0.0596, 0.9917, 0.9621], ["O", 0.0085, 0.6777, 0.8041], ["O", 0.8257, 0.3672, 0.7914], ["O", 0.6066, 0.6314, 0.8992], ["O", 0.9906, 0.3267, 0.6965]]}, "structure_after_r2scan": {"lattice_angstrom": [[9.567, 5.524, 0.0], [-9.567, 5.524, 0.0], [0.0, 0.0, 46.198]], "sites_fractional": [["Ga", 0.0017, 0.5015, 0.6074], ["Ga", 0.1653, 0.8363, 0.6063], ["Ga", 0.9972, 0.0016, 0.6076], ["Ga", 0.1734, 0.3362, 0.6067], ["Ga", 0.3382, 0.671, 0.6065], ["Ga", 0.3366, 0.1662, 0.6067], ["Ga", 0.5017, 0.5005, 0.6082], ["Ga", 0.6668, 0.8345, 0.6054], ["Ga", 0.5053, 0.0038, 0.6067], ["Ga", 0.667, 0.3378, 0.6083], ["Ga", 0.8309, 0.6679, 0.6088], ["Ga", 0.8359, 0.1711, 0.6076], ["N", 0.1689, 0.6684, 0.5936], ["N", 0.3358, 0.0001, 0.5933], ["N", 0.1679, 0.1653, 0.5936], ["N", 0.3375, 0.5042, 0.5937], ["N", 0.5013, 0.8366, 0.5925], ["N", 0.5013, 0.3345, 0.5929], ["N", 0.6654, 0.6663, 0.5931], ["N", 0.8327, 0.0041, 0.5929], ["N", 0.6706, 0.1732, 0.5937], ["N", 0.8355, 0.5036, 0.5942], ["N", 0.9967, 0.8345, 0.5939], ["N", 0.0059, 0.3369, 0.5936], ["Ga", 0.1669, 0.6666, 0.5513], ["Ga", 0.3339, 0.0002, 0.5511], ["Ga", 0.1667, 0.166, 0.5514], ["Ga", 0.3344, 0.5007, 0.5513], ["Ga", 0.5001, 0.8339, 0.5507], ["Ga", 0.5007, 0.3338, 0.5512], ["Ga", 0.6664, 0.666, 0.5513], ["Ga", 0.8334, 0.001, 0.5511], ["Ga", 0.6676, 0.1682, 0.5515], ["Ga", 0.8334, 0.5007, 0.5518], ["Ga", 0.9987, 0.8332, 0.5515], ["Ga", 0.0009, 0.3339, 0.5514], ["N", 0.0, 0.5, 0.5373], ["N", 0.1667, 0.8333, 0.5373], ["N", 0.0, 0.0, 0.5373], ["N", 0.1667, 0.3333, 0.5373], ["N", 0.3333, 0.6667, 0.5373], ["N", 0.3333, 0.1667, 0.5373], ["N", 0.5, 0.5, 0.5373], ["N", 0.6667, 0.8333, 0.5373], ["N", 0.5, 0.0, 0.5373], ["N", 0.6667, 0.3333, 0.5373], ["N", 0.8333, 0.6667, 0.5373], ["N", 0.8333, 0.1667, 0.5373], ["Ga", 0.0, 0.5, 0.4949], ["Ga", 0.1667, 0.8333, 0.4949], ["Ga", 0.0, 0.0, 0.4949], ["Ga", 0.1667, 0.3333, 0.4949], ["Ga", 0.3333, 0.6667, 0.4949], ["Ga", 0.3333, 0.1667, 0.4949], ["Ga", 0.5, 0.5, 0.4949], ["Ga", 0.6667, 0.8333, 0.4949], ["Ga", 0.5, 0.0, 0.4949], ["Ga", 0.6667, 0.3333, 0.4949], ["Ga", 0.8333, 0.6667, 0.4949], ["Ga", 0.8333, 0.1667, 0.4949], ["N", 0.1667, 0.6667, 0.481], ["N", 0.3333, 1.0, 0.481], ["N", 0.1667, 0.1667, 0.481], ["N", 0.3333, 0.5, 0.481], ["N", 0.5, 0.8333, 0.481], ["N", 0.5, 0.3333, 0.481], ["N", 0.6667, 0.6667, 0.481], ["N", 0.8333, 1.0, 0.481], ["N", 0.6667, 0.1667, 0.481], ["N", 0.8333, 0.5, 0.481], ["N", 0.0, 0.8333, 0.481], ["N", 1.0, 0.3333, 0.481], ["Ga", 0.1667, 0.6667, 0.4387], ["Ga", 0.3333, 1.0, 0.4387], ["Ga", 0.1667, 0.1667, 0.4387], ["Ga", 0.3333, 0.5, 0.4387], ["Ga", 0.5, 0.8333, 0.4387], ["Ga", 0.5, 0.3333, 0.4387], ["Ga", 0.6667, 0.6667, 0.4387], ["Ga", 0.8333, 1.0, 0.4387], ["Ga", 0.6667, 0.1667, 0.4387], ["Ga", 0.8333, 0.5, 0.4387], ["Ga", 0.0, 0.8333, 0.4387], ["Ga", 1.0, 0.3333, 0.4387], ["N", 0.0, 0.5, 0.4248], ["N", 0.1667, 0.8333, 0.4248], ["N", 0.0, 0.0, 0.4248], ["N", 0.1667, 0.3333, 0.4248], ["N", 0.3333, 0.6667, 0.4248], ["N", 0.3333, 0.1667, 0.4248], ["N", 0.5, 0.5, 0.4248], ["N", 0.6667, 0.8333, 0.4248], ["N", 0.5, 0.0, 0.4248], ["N", 0.6667, 0.3333, 0.4248], ["N", 0.8333, 0.6667, 0.4248], ["N", 0.8333, 0.1667, 0.4248], ["Ga", 0.0, 0.5, 0.3825], ["Ga", 0.1667, 0.8333, 0.3825], ["Ga", 0.0, 0.0, 0.3825], ["Ga", 0.1667, 0.3333, 0.3825], ["Ga", 0.3333, 0.6667, 0.3825], ["Ga", 0.3333, 0.1667, 0.3825], ["Ga", 0.5, 0.5, 0.3825], ["Ga", 0.6667, 0.8333, 0.3825], ["Ga", 0.5, 0.0, 0.3825], ["Ga", 0.6667, 0.3333, 0.3825], ["Ga", 0.8333, 0.6667, 0.3825], ["Ga", 0.8333, 0.1667, 0.3825], ["N", 0.1667, 0.6667, 0.3686], ["N", 0.3333, 1.0, 0.3686], ["N", 0.1667, 0.1667, 0.3686], ["N", 0.3333, 0.5, 0.3686], ["N", 0.5, 0.8333, 0.3686], ["N", 0.5, 0.3333, 0.3686], ["N", 0.6667, 0.6667, 0.3686], ["N", 0.8333, 1.0, 0.3686], ["N", 0.6667, 0.1667, 0.3686], ["N", 0.8333, 0.5, 0.3686], ["N", 0.0, 0.8333, 0.3686], ["N", 1.0, 0.3333, 0.3686], ["H", 0.3333, 1.0, 0.3465], ["H", 0.1667, 0.1667, 0.3465], ["H", 0.3333, 0.5, 0.3465], ["H", 0.5, 0.8333, 0.3465], ["H", 0.6667, 0.6667, 0.3465], ["H", 0.6667, 0.1667, 0.3465], ["H", 0.8333, 0.5, 0.3465], ["H", 0.0, 0.8333, 0.3465], ["H", 1.0, 0.3333, 0.3465], ["Ga", 0.9932, 0.4949, 0.9996], ["Ga", 0.1667, 0.8306, 0.0025], ["Ga", 0.0016, 0.9926, 0.9999], ["Ga", 0.1639, 0.3279, 0.0014], ["Ga", 0.3319, 0.6634, 0.0003], ["Ga", 0.3308, 0.1655, 0.0008], ["Ga", 0.4994, 0.4994, 0.9994], ["Ga", 0.6604, 0.8322, 0.9952], ["Ga", 0.4999, 0.0, 0.0009], ["Ga", 0.666, 0.3354, 0.0003], ["Ga", 0.8331, 0.6672, 0.003], ["Ga", 0.8338, 0.1638, 0.0002], ["N", 0.1627, 0.6592, 0.0137], ["N", 0.3334, 0.0012, 0.0143], ["N", 0.1647, 0.163, 0.0148], ["N", 0.3315, 0.4962, 0.0134], ["N", 0.4985, 0.8314, 0.0139], ["N", 0.4985, 0.3326, 0.0139], ["N", 0.6633, 0.6685, 0.0126], ["N", 0.8316, 0.9939, 0.0119], ["N", 0.6684, 0.1685, 0.0133], ["N", 0.8315, 0.4977, 0.0147], ["N", 0.0024, 0.832, 0.0161], ["N", 0.9986, 0.3316, 0.0141], ["Ga", 0.166, 0.665, 0.0562], ["Ga", 0.3337, 0.0007, 0.0565], ["Ga", 0.1663, 0.1659, 0.0566], ["Ga", 0.3333, 0.4996, 0.056], ["Ga", 0.5007, 0.833, 0.0558], ["Ga", 0.4999, 0.3335, 0.0562], ["Ga", 0.6656, 0.6679, 0.0555], ["Ga", 0.8325, 0.9981, 0.0551], ["Ga", 0.6671, 0.1673, 0.056], ["Ga", 0.8335, 0.4995, 0.0566], ["Ga", 0.0007, 0.8339, 0.0573], ["Ga", 0.9997, 0.3333, 0.0563], ["N", 0.0, 0.5, 0.0701], ["N", 0.1667, 0.8333, 0.0701], ["N", 0.0, 0.0, 0.0701], ["N", 0.1667, 0.3333, 0.0701], ["N", 0.3333, 0.6667, 0.0701], ["N", 0.3333, 0.1667, 0.0701], ["N", 0.5, 0.5, 0.0701], ["N", 0.6667, 0.8333, 0.0701], ["N", 0.5, 0.0, 0.0701], ["N", 0.6667, 0.3333, 0.0701], ["N", 0.8333, 0.6667, 0.0701], ["N", 0.8333, 0.1667, 0.0701], ["Ga", 0.0, 0.5, 0.1124], ["Ga", 0.1667, 0.8333, 0.1124], ["Ga", 0.0, 0.0, 0.1124], ["Ga", 0.1667, 0.3333, 0.1124], ["Ga", 0.3333, 0.6667, 0.1124], ["Ga", 0.3333, 0.1667, 0.1124], ["Ga", 0.5, 0.5, 0.1124], ["Ga", 0.6667, 0.8333, 0.1124], ["Ga", 0.5, 0.0, 0.1124], ["Ga", 0.6667, 0.3333, 0.1124], ["Ga", 0.8333, 0.6667, 0.1124], ["Ga", 0.8333, 0.1667, 0.1124], ["N", 0.1667, 0.6667, 0.1263], ["N", 0.3333, 1.0, 0.1263], ["N", 0.1667, 0.1667, 0.1263], ["N", 0.3333, 0.5, 0.1263], ["N", 0.5, 0.8333, 0.1263], ["N", 0.5, 0.3333, 0.1263], ["N", 0.6667, 0.6667, 0.1263], ["N", 0.8333, 1.0, 0.1263], ["N", 0.6667, 0.1667, 0.1263], ["N", 0.8333, 0.5, 0.1263], ["N", 0.0, 0.8333, 0.1263], ["N", 1.0, 0.3333, 0.1263], ["Ga", 0.1667, 0.6667, 0.1687], ["Ga", 0.3333, 1.0, 0.1687], ["Ga", 0.1667, 0.1667, 0.1687], ["Ga", 0.3333, 0.5, 0.1687], ["Ga", 0.5, 0.8333, 0.1687], ["Ga", 0.5, 0.3333, 0.1687], ["Ga", 0.6667, 0.6667, 0.1687], ["Ga", 0.8333, 1.0, 0.1687], ["Ga", 0.6667, 0.1667, 0.1687], ["Ga", 0.8333, 0.5, 0.1687], ["Ga", 0.0, 0.8333, 0.1687], ["Ga", 1.0, 0.3333, 0.1687], ["N", 0.0, 0.5, 0.1825], ["N", 0.1667, 0.8333, 0.1825], ["N", 0.0, 0.0, 0.1825], ["N", 0.1667, 0.3333, 0.1825], ["N", 0.3333, 0.6667, 0.1825], ["N", 0.3333, 0.1667, 0.1825], ["N", 0.5, 0.5, 0.1825], ["N", 0.6667, 0.8333, 0.1825], ["N", 0.5, 0.0, 0.1825], ["N", 0.6667, 0.3333, 0.1825], ["N", 0.8333, 0.6667, 0.1825], ["N", 0.8333, 0.1667, 0.1825], ["Ga", 0.0, 0.5, 0.2249], ["Ga", 0.1667, 0.8333, 0.2249], ["Ga", 0.0, 0.0, 0.2249], ["Ga", 0.1667, 0.3333, 0.2249], ["Ga", 0.3333, 0.6667, 0.2249], ["Ga", 0.3333, 0.1667, 0.2249], ["Ga", 0.5, 0.5, 0.2249], ["Ga", 0.6667, 0.8333, 0.2249], ["Ga", 0.5, 0.0, 0.2249], ["Ga", 0.6667, 0.3333, 0.2249], ["Ga", 0.8333, 0.6667, 0.2249], ["Ga", 0.8333, 0.1667, 0.2249], ["N", 0.1667, 0.6667, 0.2387], ["N", 0.3333, 1.0, 0.2387], ["N", 0.1667, 0.1667, 0.2387], ["N", 0.3333, 0.5, 0.2387], ["N", 0.5, 0.8333, 0.2387], ["N", 0.5, 0.3333, 0.2387], ["N", 0.6667, 0.6667, 0.2387], ["N", 0.8333, 1.0, 0.2387], ["N", 0.6667, 0.1667, 0.2387], ["N", 0.8333, 0.5, 0.2387], ["N", 0.0, 0.8333, 0.2387], ["N", 1.0, 0.3333, 0.2387], ["H", 0.3333, 1.0, 0.2608], ["H", 0.1667, 0.1667, 0.2608], ["H", 0.3333, 0.5, 0.2608], ["H", 0.5, 0.8333, 0.2608], ["H", 0.6667, 0.6667, 0.2608], ["H", 0.6667, 0.1667, 0.2608], ["H", 0.8333, 0.5, 0.2608], ["H", 0.0, 0.8333, 0.2608], ["H", 1.0, 0.3333, 0.2608], ["O", 0.0782, 0.9142, 0.7934], ["O", 0.5032, 0.9851, 0.7514], ["Zr", 0.4611, 0.4281, 0.8773], ["O", 0.6056, 0.2784, 0.7539], ["O", 0.939, 0.6418, 0.857], ["Zr", 0.6322, 0.1441, 0.7775], ["Zr", 0.7529, 0.487, 0.7686], ["O", 0.0388, 0.3506, 0.9094], ["O", 0.3888, 0.7609, 0.8337], ["O", 0.4158, 0.7248, 0.7108], ["Zr", 0.3642, 0.8567, 0.8751], ["O", 0.9392, 0.0404, 0.7013], ["O", 0.2813, 0.4948, 0.7907], ["O", 0.1153, 0.1389, 0.9096], ["Zr", 0.0248, 0.202, 0.672], ["Zr", 0.3501, 0.8352, 0.9386], ["Al", 0.9502, 0.6649, 0.7113], ["Al", 0.6564, 0.5042, 0.6698], ["O", 0.8451, 0.1671, 0.9598], ["O", 0.2011, 0.3252, 0.6463], ["O", 0.3477, 0.6923, 0.6474], ["O", 0.6687, 0.4655, 0.8725], ["O", 0.2436, 0.8716, 0.8391], ["O", 0.4684, 0.2819, 0.8431], ["O", 0.6631, 0.1904, 0.6944], ["O", 0.6183, 0.5066, 0.7424], ["Al", 0.0757, 0.7705, 0.7718], ["O", 0.9621, 0.8223, 0.6991], ["Zr", 0.8048, 0.6649, 0.8832], ["O", 0.6592, 0.7863, 0.753], ["O", 0.132, 0.2112, 0.7999], ["O", 0.2286, 0.1788, 0.7521], ["Zr", 0.8133, 0.8389, 0.673], ["O", 0.4527, 0.0447, 0.8073], ["Zr", 0.835, 0.3462, 0.6761], ["O", 0.9634, 0.0018, 0.6469], ["O", 0.8024, 0.0039, 0.9033], ["O", 0.513, 0.9617, 0.908], ["O", 0.6554, 0.8309, 0.645], ["O", 0.009, 0.1467, 0.8633], ["O", 0.3611, 0.0918, 0.7153], ["Al", 0.34, 0.8557, 0.8084], ["O", 0.7013, 0.514, 0.8076], ["Zr", 0.0132, 0.7858, 0.9377], ["Al", 0.3475, 0.312, 0.6644], ["Al", 0.81, 0.4263, 0.9366], ["O", 0.4825, 0.5312, 0.8379], ["O", 0.3726, 0.7099, 0.9038], ["O", 0.6347, 0.8388, 0.9549], ["O", 0.8995, 0.8592, 0.8574], ["Zr", 0.4541, 0.6131, 0.9281], ["O", 0.6569, 0.366, 0.9602], ["O", 0.9707, 0.9939, 0.7519], ["Zr", 0.2953, 0.544, 0.8297], ["Zr", 0.532, 0.6341, 0.7269], ["O", 0.7922, 0.6643, 0.648], ["O", 0.3702, 0.9056, 0.6868], ["O", 0.6727, 0.3539, 0.6487], ["Al", 0.1598, 0.1537, 0.946], ["O", 0.1291, 0.2879, 0.9618], ["O", 0.1186, 0.6828, 0.7065], ["O", 0.3395, 0.6638, 0.9601], ["O", 0.0956, 0.4922, 0.8361], ["Al", 0.2799, 0.3524, 0.7734], ["Zr", 0.328, 0.8744, 0.7305], ["Al", 0.9449, 0.9983, 0.8871], ["Zr", 0.9121, 0.4739, 0.8279], ["O", 0.1554, 0.892, 0.7413], ["O", 0.8665, 0.208, 0.6469], ["O", 0.9295, 0.6451, 0.7494], ["O", 0.5005, 0.9987, 0.9615], ["O", 0.1513, 0.8238, 0.6456], ["O", 0.4876, 0.301, 0.9082], ["O", 0.4612, 0.0665, 0.8658], ["Zr", 0.6288, 0.2605, 0.8793], ["O", 0.358, 0.1712, 0.6466], ["O", 0.6451, 0.6418, 0.6919], ["O", 0.7774, 0.1031, 0.7657], ["O", 0.876, 0.5858, 0.9165], ["O", 0.3271, 0.4316, 0.9086], ["O", 0.2076, 0.2042, 0.6911], ["Zr", 0.0399, 0.8295, 0.834], ["O", 0.3626, 0.4385, 0.7388], ["O", 0.7374, 0.2695, 0.9156], ["O", 0.4964, 0.3426, 0.6912], ["O", 0.425, 0.3414, 0.7863], ["Al", 0.5255, 0.4226, 0.8166], ["O", 0.8689, 0.6841, 0.9652], ["Zr", 0.5147, 0.8446, 0.6729], ["O", 0.7723, 0.3073, 0.8507], ["Al", 0.1278, 0.2883, 0.8899], ["O", 0.8165, 0.5135, 0.6935], ["O", 0.2442, 0.3527, 0.8574], ["O", 0.9552, 0.4458, 0.9594], ["Al", 0.4925, 0.3355, 0.945], ["O", 0.4935, 0.4684, 0.6476], ["Al", 0.998, 0.3175, 0.9447], ["Zr", 0.4805, 0.13, 0.6766], ["O", 0.2222, 0.8377, 0.9057], ["O", 0.4922, 0.4889, 0.9589], ["O", 0.3318, 0.1989, 0.9601], ["Al", 0.3698, 0.0942, 0.8369], ["O", 0.6857, 0.8981, 0.6985], ["O", 0.9321, 0.8514, 0.9086], ["O", 0.1851, 0.8202, 0.9629], ["O", 0.0118, 0.5123, 0.6479], ["Al", 0.1395, 0.1898, 0.8375], ["Zr", 0.1146, 0.0256, 0.7165], ["Zr", 0.7877, 0.9742, 0.7382], ["O", 0.5296, 0.0133, 0.6464], ["Al", 0.1003, 0.0678, 0.778], ["O", 0.1966, 0.068, 0.8407], ["Zr", 0.1742, 0.6869, 0.6659], ["Zr", 0.4465, 0.3008, 0.7352], ["O", 0.2474, 0.7837, 0.7766], ["Zr", 0.6909, 0.0262, 0.9312], ["O", 0.052, 0.9872, 0.9616], ["O", 0.9911, 0.6652, 0.8038], ["O", 0.8111, 0.3572, 0.7905], ["O", 0.5955, 0.6242, 0.8984], ["O", 0.9825, 0.3241, 0.696]]}, "definitions": "The barrier for holes is the channel's valence edge less the insulator's, and that for electrons is the insulator's conduction edge less the channel's. By our own rule, the glass's valence edge passes over one filled level for every 20 anions, which in oxides usually puts it 0.2 to 0.7 eV under the highest, and with nitrogen can put it further. Its conduction edge passes over up to as many empty levels that are spread over fewer than ten atoms.", "run_times": ["r²SCAN and HSE06 on the channel's crystal (4 atoms): 11 s on 16 vCPUs (Intel Xeon).", "melt, quench and vibrations of the glass with PET-MAD, 6 runs (112 atoms): 2,454 to 3,212 s each on 4 vCPUs (AMD EPYC).", "r²SCAN relaxation of the glass in the DFT code, 6 runs (112 atoms): 98 to 473 s each on 16 vCPUs (AMD EPYC, Intel Xeon).", "levels of the glass in the DFT code, once with HSE06 and twice with dielectric-dependent PBE0, 6 runs (112 atoms): 279 to 484 s each on 16 vCPUs (AMD EPYC, Intel Xeon).", "melt and quench of the insulator on the channel with PET-MAD, 10 runs (289 atoms): 643 to 2,499 s each on 16 vCPUs (AMD EPYC, Intel Xeon).", "r²SCAN relaxation of the stack in the DFT code, 10 runs (379 atoms): 356 to 819 s each on 16 vCPUs (AMD EPYC, Intel Xeon)."]}